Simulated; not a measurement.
{"material": "amorphous Si₅₈La₃₀Ca₁₂ oxide", "nominal_atomic_percent": {"Ca": 4.4, "La": 10.99, "O": 63.37, "Si": 21.25}, "how_its_cells_were_made": "The learned potential PET-MAD-S 1.6 cooled 6 melts of about 100 atoms (starting temperature 3800 to 4000 K) at 84 to 88 K/ps, with its pressure corrected to DFT's, to 45% of their starting temperature, and then to 300 K in a few ps. VASP, in r²SCAN+rVV10 without spin, then relaxed each glass's atoms and volume at 0 K. Springs kept the hot anions from pairing. So fast a quench leaves more disorder than a real glass has, and the composition may really crystallise or unmix.", "cell": "Number 5 of 6. One cell's values scatter about the glass's.", "atoms_in_the_cell": {"Ca": 4, "La": 12, "O": 66, "Si": 22}, "structure": {"method": "A learned potential's quench, last relaxed in r²SCAN+rVV10 by our DFT code.", "cubic_cell_side_angstrom": 11.363, "positions_angstrom": {"Ca": [[6.51, 9.57, 9.1], [4.97, 3.38, 2.46], [10.68, 7.5, 7.67], [11.19, 1.9, 9.85]], "La": [[5.14, 4.62, 7.82], [7.12, 1.47, 6.28], [2.51, 1.96, 7.87], [3.66, 7.28, 10.37], [2.38, 6.7, 5.21], [1.11, 5.86, 1.84], [7.85, 1.46, 0.35], [1.78, 1.54, 2.21], [8.18, 5.02, 3.0], [6.6, 8.74, 4.71], [9.3, 5.28, 9.96], [11.26, 10.72, 6.18]], "O": [[4.72, 4.89, 11.2], [7.76, 11.05, 7.73], [1.06, 3.59, 8.89], [10.03, 5.23, 1.31], [0.8, 10.56, 3.97], [3.87, 0.64, 9.71], [4.84, 7.61, 4.01], [3.61, 9.85, 5.66], [3.66, 1.13, 5.75], [0.39, 5.87, 6.39], [3.46, 3.61, 6.32], [5.41, 6.92, 8.82], [9.4, 7.53, 9.85], [10.22, 10.14, 8.09], [3.64, 3.32, 9.5], [9.5, 4.76, 5.31], [2.1, 10.93, 7.57], [1.51, 8.57, 6.61], [3.6, 0.13, 0.96], [9.6, 3.42, 7.56], [8.91, 5.93, 7.66], [5.92, 5.45, 2.96], [5.35, 9.89, 2.12], [6.93, 4.67, 9.65], [9.19, 2.93, 2.33], [9.54, 1.36, 5.87], [6.18, 8.59, 6.94], [8.6, 9.93, 10.05], [1.54, 0.93, 10.99], [3.3, 5.66, 2.94], [8.78, 9.51, 3.42], [0.46, 5.26, 3.94], [2.11, 4.96, 10.93], [5.5, 1.92, 8.07], [5.49, 2.73, 4.72], [7.06, 4.03, 0.92], [0.13, 6.0, 9.4], [0.15, 3.24, 5.7], [5.79, 1.25, 1.95], [9.25, 0.97, 9.57], [2.06, 8.11, 3.35], [11.25, 9.4, 10.51], [3.04, 2.76, 3.74], [0.43, 3.29, 1.59], [3.78, 8.75, 8.02], [7.18, 8.3, 1.71], [10.02, 8.7, 5.63], [3.82, 0.05, 3.43], [1.01, 9.88, 1.54], [6.39, 0.24, 10.1], [8.58, 7.09, 4.05], [8.06, 10.88, 1.38], [9.82, 3.11, 11.15], [5.87, 11.05, 5.09], [9.54, 8.73, 0.89], [4.44, 6.55, 6.45], [4.73, 7.33, 1.42], [0.14, 1.46, 7.56], [2.48, 9.83, 10.65], [7.23, 4.05, 6.56], [3.26, 2.97, 0.91], [5.78, 2.55, 10.69], [1.58, 7.63, 0.26], [5.44, 8.88, 10.96], [2.74, 5.86, 8.63], [10.97, 8.19, 3.15]], "Si": [[5.69, 8.64, 1.14], [9.7, 8.87, 10.64], [3.93, 2.67, 5.08], [8.71, 4.62, 6.78], [0.94, 9.22, 3.07], [2.71, 9.56, 7.03], [6.19, 4.13, 10.95], [10.52, 2.37, 6.67], [1.18, 9.17, 0.08], [2.87, 0.06, 10.86], [10.23, 3.58, 1.29], [4.26, 11.17, 4.99], [9.68, 8.27, 4.13], [8.41, 9.42, 1.81], [4.79, 0.04, 2.08], [4.97, 7.68, 7.46], [5.39, 1.36, 9.59], [1.46, 5.11, 9.29], [11.18, 4.81, 5.33], [3.37, 3.88, 10.98], [9.01, 10.97, 8.77], [4.68, 6.49, 2.87]]}}, "density": {"method": "The volume that VASP's r²SCAN+rVV10 gave after the learned potential's quench.", "known_error": "It was 4% from the measured density (root mean square) in 45 oxide glasses and dense films.", "g_per_cm3": 3.96}, "thermal_conductivity": {"method": "Calculated by the harmonic theory of Allen and Feldman, in r²SCAN+rVV10 without spin, by our plane-wave PAW DFT code. That relaxed the cell's atoms again at its volume, to 0.003 eV/Å, and found its force constants by perturbation theory, at 500 eV and Γ. They were interpolated to 4×4×4 wavevectors, with the long-ranged forces of the Born charges. A mode's diffusivity sums its couplings to the others by the heat flux, and we gave that sum's delta function a Gaussian's standard deviation of 1.2 meV, which is four spacings of the lower half of the modes. The modes have Bose–Einstein statistics, and the structure is frozen at every temperature. Anharmonicity, the long free paths of sound waves, any electrons' heat and a film's interfaces are left out.", "known_error": "It usually reads low, and it failed its check on films. For about 55 bulk oxide glasses at room temperature, it gave a median 0.8 of the measured value, and 0.65 to 1.1 for eight in ten. About a quarter of those were measured as diffusivities, which we multiplied by our own heat capacities. For 19 oxide and nitride films the median was 0.8 too, but that range was 0.5 to 1.6, and it predicted the changes between one laboratory's films no better than assuming none. In–Zn and In–Ga–Zn oxides read 0.45 to 0.75, and no oxide of Hf or Zr could be checked. Other temperatures are nearly unchecked, and the cold values can be much lower still, as Si₃N₄'s was at 100 K.", "at_300_k_w_per_m_k": 0.617, "along_x_y_and_z_at_300_k_w_per_m_k": [0.633, 0.631, 0.586], "by_temperature_w_per_m_k": {"100 K": 0.353, "150 K": 0.46, "200 K": 0.531, "250 K": 0.58, "300 K": 0.617, "400 K": 0.667, "500 K": 0.698, "600 K": 0.718}}, "dielectric_response": {"method": "Perturbation theory in r²SCAN+rVV10 by our DFT code, on a shifted 2×2×2 mesh, with the ions' part from the harmonic modes at Γ. One soft mode can dominate that part in a cell.", "known_error": "These weren't themselves checked against measurements. In 356 oxide cells both constants were a median 2% above those of a method in VASP, whose static constant erred by about 25% against measured oxides. That one was 1.6 to 1.8 times too high for five of nine films with much La or Zr, and only 0.4 to 0.6 of the four highest measured constants, those of Nb₂O₅, SrTa₂O₆, LaLuO₃ and a bismuth borate.", "electronic_dielectric_constant": 2.99, "static_dielectric_constant": 10.7, "mean_born_charges_e": {"Ca": 2.42, "La": 4.0, "O": -1.93, "Si": 3.15}}, "run_times": ["r²SCAN+rVV10 relaxation, perturbation theory with a field and Allen–Feldman sums in our DFT code (104 atoms): 409 s on 16 vCPUs (AMD EPYC)."]}